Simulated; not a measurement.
{"formula": "AgNi2Te3", "space_group": "P-3m1", "property": "orbital make-up of the electronic states", "method": {"name": "r²SCAN, with Löwdin's projections of the states", "program": "our DFT code", "known_error": "In our tests on 61 crystals, our DFT code and VASP agreed within 0.05 eV on a centre and 1 point on a share nine times in ten, but another choice of orbitals often changes a share by 10 to 60% of itself, and typically moves a centre by 0.1 eV, or by 0.3 for an early metal's d and 0.7 for a metal's p."}, "notes": ["Our DFT code projects the states on free atoms' orbitals, made orthogonal by Löwdin's method, and our own script averages over energy, so counts and shares are approximate.", "A shell's centre is the mean energy of the middle 80% of its filled states, over all its element's atoms, and its marks are the means around their 10% and 90% points. Its count includes its share of the bonds, so a formally empty shell has one too.", "Energies are from the Fermi level, and states are counted down to −12 eV, or −17 for Te 5s and Te 5p. A shell may have gaps between its marks, so its centre is a mean and needn't be a level. Weight in a distant band can pull a mark far out, and the centre too.", "Densities of states are of both spins, and are converged to about 5%, except beside narrow peaks and in dips. Those at the Fermi level are averaged over about 0.1 eV, so beside a steep edge they take in its tail.", "The rest of the states lies in shells that aren't named, such as most elements' outer s, or in no orbital, as between the atoms. Most metals' empty p shells aren't projected on, so their neighbours' counts and shares take in part of that weight.", "These states are calculated without spin–orbit coupling, which would split Te 5p.", "The remaining notes are on the crystal's structure and ground state.", "r²SCAN puts Cu's and Ag's filled d levels too high, so such a compound's gap is typically 0.6 to 1.1 eV too narrow, and can close."], "values": {"filled_shells": {"Ag 4d": {"electrons_per_atom": 9.9, "centre_eV": -4.08, "lower_mark_eV": -4.8, "upper_mark_eV": -3.0}, "Ni 3d": {"electrons_per_atom": 8.9, "centre_eV": -1.83, "lower_mark_eV": -3.5, "upper_mark_eV": -0.9}, "Te 5s": {"electrons_per_atom": 1.9, "centre_eV": -11.54, "lower_mark_eV": -12.8, "upper_mark_eV": -7.3}, "Te 5p": {"electrons_per_atom": 4.3, "centre_eV": -3.29, "lower_mark_eV": -5.6, "upper_mark_eV": -0.7}}, "states_at_the_fermi_level_per_eV_per_atom": 0.22, "mean_states_per_eV_per_atom_in_ranges_from_the_fermi_level": {"−1.5 to 0 eV": 1.15, "−0.3 to 0 eV": 0.32, "0 to 0.3 eV": 0.16, "0 to 1.5 eV": 0.37}, "shares_at_the_fermi_level_percent": {"Te 5p": 53, "Ni 3d": 26, "Ag 4d": 2, "Te 5s": 2, "the rest": 17}, "states_at_the_fermi_level_per_eV_per_atom_of_its_element": {"Ag 4d": 0.026, "Ni 3d": 0.17, "Te 5s": 0.008, "Te 5p": 0.23}}, "structure": {"cell": {"a": 7.632, "c": 5.266}, "sites": [["Ag", "2d", "1/3", "2/3", 0.3107], ["Ni", "1a", 0, 0, 0], ["Ni", "3e", 0.5, 0, 0], ["Te", "6i", 0.1748, 0.8252, 0.7674]], "relaxed_in": "r²SCAN", "starting_structure": "a calculated one from the Alexandria database"}, "ground_state": {"method": "r²SCAN", "program": "our DFT code", "energy_above_hull_meV_per_atom": 71, "magnetic_order": "none"}, "notes_on_the_results": {"notes": ["Within 1.5 eV of the Fermi level the density of states, per eV and atom and averaged over about 0.1 eV, is highest (2.16) at −1.45 eV. It stays above half of that from −2.03 to −0.68 eV, which reaches beyond those 1.5 eV. Within 1.5 eV of the Fermi level it is lowest (0.15) at +0.10 eV."]}, "run_times": {"this_property": ["Our DFT code, r²SCAN single point with density of states (12 atoms, 252 k-points, 1,300-point k-mesh for the density of states): 29 s on 16 vCPUs (Intel Xeon)."]}}